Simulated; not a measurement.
{"formula": "Cu6PS5Br", "space_group": "R3c", "property": "relaxed structure and formation energy", "method": {"name": "r²SCAN", "program": "dft", "known_error": "On compounds other than oxides and halides in our tests, it missed measured formation enthalpies by 0.06 eV per atom and volumes by 1.6% on average. Its competing phases and elements may have used any of our builds. Put on one zero, their energies agreed within 0.13 meV per atom in nine of ten, but about one magnetic run in fifty ended in another state."}, "notes": ["The hull is built from a list of measured and predicted phases of these elements, in the same method. Most of those were relaxed by a learned potential and then loosely by DFT, which in a few left the potential's cell as it was.", "In our tests the cohesive energies of 22 transition metals missed by 0.4 eV per atom on average, and a compound carries its elements' errors in proportion.", "A label such as Cu1 counts that element's sites, in the structure's order.", "r²SCAN binds monovalent Cu in halides too weakly against divalent Cu and the metal, by 0.3 to 0.5 eV for each Cu atom in our tests against measurement. So it makes the real CuCl, CuBr and CuI unstable, and halides with less Cu too stable.", "r²SCAN puts Cu's and Ag's filled d levels too high, so such a compound's gap is typically 0.6 to 1.1 eV too narrow, and can close."], "structure": {"cell": {"a": 6.803, "c": 33.612}, "sites": [["Cu", "18b", 0.0166, 0.3955, 0], ["Cu", "18b", 0.1651, 0.3654, 0.0743], ["P", "6a", 0, 0, 0.2458], ["S", "6a", 0, 0, 0.1843], ["S", "6a", 0, 0, 0.3666], ["S", "18b", 0.0054, 0.4864, 0.9337], ["Br", "6a", 0, 0, 0.4956]], "relaxed_in": "r²SCAN", "before_relaxation": {"source": "a measured one from the Crystallography Open Database", "space_group": "Cc", "cell": {"a": 11.815, "b": 6.816, "c": 11.92, "beta": 109.39}, "sites": [["Cu", "4a", 0, 0.022, 0], ["Cu", "4a", 0.012, 0.467, 0.99], ["Cu", "4a", 0.015, 0.348, 0.775], ["Cu", "4a", 0.217, 0.085, 0.275], ["Cu", "4a", 0.286, 0.234, 0.506], ["Cu", "4a", 0.335, 0.467, 0.772], ["P", "4a", 0.263, 0.247, 0.011], ["S", "4a", 0.2, 0.006, 0.082], ["S", "4a", 0.207, 0.249, 0.827], ["S", "4a", 0.209, 0.496, 0.571], ["S", "4a", 0.37, 0.266, 0.375], ["S", "4a", 0.45, 0.238, 0.072], ["Br", "4a", 0.016, 0.251, 0.258]]}}, "values": {"formation_energy_eV_per_atom": -0.33, "energy_above_hull_meV_per_atom": 13, "cohesive_energy_eV_per_atom": 3.63, "band_gap_eV": 1.09, "gap_is_direct": true, "least_direct_gap_eV": 1.09, "density_g_per_cm3": 4.82, "volume_Å3_per_atom": 17.27, "magnetic_order": "none", "dimensions_of_bonding": 3, "is_polar": true, "nearest_neighbours_Å": {"P–S": 2.06, "Cu–S": 2.25, "Cu–Br": 2.64}, "neighbours": {"Cu1": "3 S (1 at 2.28, 1 at 2.31 and 1 at 2.32 Å), 1 Br at 2.64 Å and 1 Cu at 2.74 Å [CuS₃Br tetrahedron, angles 97 to 120°]", "Cu2": "3 S (1 at 2.25 and 2 at 2.26 Å), 1 Cu at 2.74 Å and 2 Br at 3.41 and 3.45 Å [distorted CuS₃ trigonal plane; 2 more Cu at 3.08 Å]", "P": "4 S (3 at 2.06 and 1 at 2.07 Å)", "S1 and S3": "1 P at 2.06 to 2.07 Å and 3 Cu at 2.26 to 2.32 Å", "S2": "6 Cu (3 at 2.25 and 3 at 2.31 Å)", "Br": "9 Cu (3 at 2.64, 3 at 3.41 and 3 at 3.45 Å)"}, "shortest_distances_of_other_pairs_Å": {"Cu–P": 3.29}, "lowest_mixture_of_other_formulas": [{"formula": "Cu3PS4", "space_group": "Pmn2_1", "share_of_atoms": 0.523, "formation_energy_eV_per_atom": -0.372, "structure_is_from": "the Materials Project"}, {"formula": "Cu3SBr2", "space_group": "P6_3/mmc", "share_of_atoms": 0.231, "formation_energy_eV_per_atom": -0.379, "structure_is_by_analogy": true}, {"formula": "Cu3S2", "space_group": "P-42_1m", "share_of_atoms": 0.211, "formation_energy_eV_per_atom": -0.267, "structure_is_by_analogy": true}, {"formula": "Cu2P", "space_group": "Fm-3m", "share_of_atoms": 0.035, "formation_energy_eV_per_atom": -0.123, "structure_is_from": "Alexandria"}], "energy_above_that_mixture_meV_per_atom": 13}, "measured": ["Measured at an unlisted temperature, in space group Cc: a = 11.815 Å, b = 6.816 Å, c = 11.920 Å and β = 109.39° (Haznar et al., Solid State Ionics 119, 31, 1999; COD 1521139). The relaxed volume is 0.8% smaller. The relaxed crystal is more symmetric than the measured one: its cell's shape differs by strains of up to 0.1%, and its atoms are displaced by up to 0.23 Å.", "Measured on Cu6PS5Br (F-43m): band gap 2.2 eV (powder, UV-vis-NIR diffuse reflectance).", "Measured on Cu6PS5Br (F-43m): density 4.68 g/cm³ (298 K).", "Measured on Cu6PS5Br (Cc): volume 17.41 Å³/atom (diffraction)."], "notes_on_the_results": {"notes": ["DFT reaches this structure both by itself and after a learned potential has taken the relaxation's first steps. No distortion of lower symmetry was looked for, except any that an order of spins or orbitals brings, so the crystal may be unstable against one.", "The crystal's relaxation began in space group Cc with 26 atoms in the primitive cell, and ended within 0.03 Å of the higher symmetry of space group R3c.", "Through its 3 S and 1 Br, Cu1 shares edges with 2 Cu, and corners with 13 Cu (Cu–S/Br–Cu 90 to 157°) and 2 P. Through its 3 S and 2 Br, Cu2 shares edges with 6 Cu, and corners with 13 Cu (Cu–S/Br–Cu 90 to 172°) and 2 P. Through its 4 S, P shares corners with 12 Cu.", "The formation energy is relative to fcc Cu, black P (measured enthalpies usually start from red P or else from white P, which lies higher), orthorhombic S₈ and solid Br₂.", "Another structure of this formula, a measured one (COD 1521139) in space group Cc, is level with the crystal, and has nearly the same volume.", "No moments survive from a start with parallel spins.", "The band gap is direct, at Γ."]}, "run_times": {"relaxation_and_ground_state": ["The learned potential PET-MAD, first guess at the structure, which DFT may not use (26 atoms): 17 s on 4 vCPUs (Intel Xeon).", "r²SCAN single point, 2 runs (26 atoms, 24 k-points, spin-polarised): 8 to 21 s each on 16 vCPUs.", "r²SCAN relaxation, 3 runs (26 atoms): from 9 s (24 k-points, 5 steps) to 41 s (98 k-points, 2 steps) on 16 vCPUs, summing to 62 s.", "r²SCAN single point with band energies (26 atoms, 24 k-points, bands at 54 k-points): 16 s on 16 vCPUs (AMD EPYC).", "r²SCAN single point with band energies (26 atoms, 24 k-points, bands at 5 k-points): 22 s on 4 vCPUs (AMD EPYC).", "Together these used 31 vCPU-minutes."]}}